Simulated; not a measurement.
{"series": "B between two crystals of W(110)", "what_changes": "its amount", "about": "These values are gathered from the members' own records, and the series may have further members that aren't given here. A pair of members is compared in the methods that have both. The methods disagree on it if two put it in opposite orders, each by more than any stated margin, and it's otherwise too close to tell if one is within that margin. Signs are counted likewise. A percentage is null where the mean size is within the margin. Agreement between methods doesn't show that they're right.", "quantities": [{"quantity": "the specific resistance at 300 K, in fΩ m²", "methods_and_checks": ["Landauer transmission at zero bias between perfect leads, by plane-wave DFT, with every method on one structure. The value is 1/G − (1/G₁ + 1/G₂)/2, where G₁ and G₂ are the ballistic conductances of the two leads alone. A join with foreign atoms is in the lowest form that was found with the conductors' faces free to rearrange, and not as a process would leave it. Leads of one conductor are aligned or twinned, so their clean join has no ordinary grain boundary and little or no resistance, whereas two conductors' has its own. Its values can differ twofold between nearly tied forms, or between repeats. This method missed its lab check. On sharp joins of 27 pairs of elemental metals, the main method differed from the resistances measured in cold, mostly sputtered multilayers by a factor of 1.8 on average, with 16 too high, and several off by over threefold. A magnet counted by a quarter of the sum of its two spins' resistances. Without the 4 pairs that mix most in those samples the mean factor was 1.6. Where two pairs' measurements differ by over 75%, it ordered them rightly 83% of the time. Through a layer of h-BN it was many orders of magnitude under the one measurement, whose transferred sheet may not have been in clean contact. We found no usable measurement for a conducting liner, a residue or a compound's join."], "members": [{"member": "about 3 B atoms per nm²", "note": "It has 3.5 per nm². From the bottom up, the repeat's layers of atoms around the B are 8 W / 8 W / 1 B / 7 W + 1 B / 8 W, with 2.2, 1.6, 0.7 and 2.2 Å between their mean heights. Those foreign atoms have 1 bond to each other. The plane there that the fewest bonds between the leads' atoms cross has 89% as many as in the lower crystal, counting a bond as fading from 2.83 to 3.16 Å. Other forms, in r²SCAN: 0.431 (0.02 J/m² higher).", "r²SCAN": 0.476, "PBEsol": 0.417, "LAK": 0.548, "PBEsol+SOC": 0.534}, {"member": "about 7.5 B atoms per nm²", "note": "It has 7.0 per nm². From the bottom up, the repeat's layers of atoms around the B are 8 W / 8 W / 1 B / 7 W + 2 B / 1 B / 8 W / 8 W, with 2.2, 1.4, 0.9, 0.9, 1.4 and 2.2 Å between their mean heights. Those foreign atoms have 4 bonds to each other. The plane there that the fewest bonds between the leads' atoms cross has 86% as many as in the lower crystal, counting a bond as fading from 2.83 to 3.16 Å. Other forms, in r²SCAN: 0.633 (0.02 J/m² higher) and 0.654 (0.13 J/m² higher).", "r²SCAN": 0.498, "PBEsol": 0.474, "LAK": 0.511, "PBEsol+SOC": 0.58}, {"member": "about 12 B atoms per nm²", "note": "It has 12.3 per nm². From the bottom up, the repeat's layers of atoms around the B are 8 W / 8 W / 3 B / 6 W + 2 B / 2 B / 8 W / 8 W, with 2.2, 1.5, 0.9, 0.8, 1.5 and 2.3 Å between their mean heights. Those foreign atoms have 5 bonds to each other. The plane there that the fewest bonds between the leads' atoms cross has 68% as many as in the lower crystal, counting a bond as fading from 2.83 to 3.16 Å. Other forms, in r²SCAN: 0.936 (0.02 J/m² higher) and 1.02 (0.02 J/m² higher).", "r²SCAN": 1.16, "PBEsol": 1.11, "LAK": 1.18, "PBEsol+SOC": 1.35}], "agreement": {"margin": 0.02, "all methods": {"on_each_member's_sign": {"agree": 3, "disagree": 0}, "on_each_pair's_order": {"agree": 2, "disagree": 1}}, "PBEsol against r²SCAN": {"on_each_member's_sign": {"agree": 3, "disagree": 0}, "on_each_pair's_order": {"agree": 3, "disagree": 0}, "mean_difference": -0.0443, "mean_absolute_difference_as_percent_of_the_mean_size": 6.2, "mean_absolute_difference_in_changes_between_members_as_percent_of_their_mean_size": 5.1}, "LAK against r²SCAN": {"on_each_member's_sign": {"agree": 3, "disagree": 0}, "on_each_pair's_order": {"agree": 2, "disagree": 1}, "mean_difference": 0.035, "mean_absolute_difference_as_percent_of_the_mean_size": 4.9, "mean_absolute_difference_in_changes_between_members_as_percent_of_their_mean_size": 8.6}, "PBEsol+SOC against r²SCAN": {"on_each_member's_sign": {"agree": 3, "disagree": 0}, "on_each_pair's_order": {"agree": 3, "disagree": 0}, "mean_difference": 0.11, "mean_absolute_difference_as_percent_of_the_mean_size": 15.5, "mean_absolute_difference_in_changes_between_members_as_percent_of_their_mean_size": 19.3}}}, {"quantity": "the least work of separation that was found, with the foreign atoms free to take either face, in J/m²", "methods_and_checks": ["Plane-wave DFT, at 0 K, with the other methods as single points. A join with foreign atoms is in the lowest form that was found with the conductors' faces free to rearrange, and not as a process would leave it. Leads of one conductor are aligned or twinned, so their clean join has no ordinary grain boundary and little or no resistance, whereas two conductors' has its own. Its values can differ twofold between nearly tied forms, or between repeats. The work of separation is the least that was found for a cut at the join, with the foreign atoms free to take any place on either face, so a fast crack may need more. The leads' atoms only relax after each such move, though that can rebuild a face. None comes from or goes to the bulk on parting, so the faces keep any vacancies of the join. Works of adhesion missed our lab check, on 12 similar pairs, nearly all with Cu. Clean cells at 0 K differed from the measurements, most of which were made hot, by 99% of their size on average (10 too high)."], "members": [{"member": "about 3 B atoms per nm²", "note": "It has 3.5 per nm². From the bottom up, the repeat's layers of atoms around the B are 8 W / 8 W / 1 B / 7 W + 1 B / 8 W, with 2.2, 1.6, 0.7 and 2.2 Å between their mean heights. Those foreign atoms have 1 bond to each other. The plane there that the fewest bonds between the leads' atoms cross has 89% as many as in the lower crystal, counting a bond as fading from 2.83 to 3.16 Å.", "r²SCAN": 6.37, "PBEsol": 6.52, "RPBE": 5.59}, {"member": "about 7.5 B atoms per nm²", "note": "It has 7.0 per nm². From the bottom up, the repeat's layers of atoms around the B are 8 W / 8 W / 1 B / 7 W + 2 B / 1 B / 8 W / 8 W, with 2.2, 1.4, 0.9, 0.9, 1.4 and 2.2 Å between their mean heights. Those foreign atoms have 4 bonds to each other. The plane there that the fewest bonds between the leads' atoms cross has 86% as many as in the lower crystal, counting a bond as fading from 2.83 to 3.16 Å. On parting, 1 W of the leads moved by over 1 Å (up to 1.4), and the work includes whatever that rebuilding gains.", "r²SCAN": 6.18, "PBEsol": 6.37, "RPBE": 5.42}, {"member": "about 12 B atoms per nm²", "note": "It has 12.3 per nm². From the bottom up, the repeat's layers of atoms around the B are 8 W / 8 W / 3 B / 6 W + 2 B / 2 B / 8 W / 8 W, with 2.2, 1.5, 0.9, 0.8, 1.5 and 2.3 Å between their mean heights. Those foreign atoms have 5 bonds to each other. The plane there that the fewest bonds between the leads' atoms cross has 68% as many as in the lower crystal, counting a bond as fading from 2.83 to 3.16 Å. On parting, 5 W of the leads moved by over 1 Å (up to 3.0), and the work includes whatever that rebuilding gains.", "r²SCAN": 5.54, "PBEsol": 5.87, "RPBE": 4.85}], "agreement": {"margin": 0.05, "all methods": {"on_each_member's_sign": {"agree": 3, "disagree": 0}, "on_each_pair's_order": {"agree": 3, "disagree": 0}}, "PBEsol against r²SCAN": {"on_each_member's_sign": {"agree": 3, "disagree": 0}, "on_each_pair's_order": {"agree": 3, "disagree": 0}, "mean_difference": 0.223, "mean_absolute_difference_as_percent_of_the_mean_size": 3.7, "mean_absolute_difference_in_changes_between_members_as_percent_of_their_mean_size": 21.7}, "RPBE against r²SCAN": {"on_each_member's_sign": {"agree": 3, "disagree": 0}, "on_each_pair's_order": {"agree": 3, "disagree": 0}, "mean_difference": -0.743, "mean_absolute_difference_as_percent_of_the_mean_size": 12.3, "mean_absolute_difference_in_changes_between_members_as_percent_of_their_mean_size": 10.8}}}]}